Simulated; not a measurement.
{"series": "H beside C on the Si site of 4H-SiC in a stack of SiO₂ on the polar faces of 4H-SiC, by its depth at interface 2, the C face, (000-1), of 4H-SiC under SiO₂", "what_changes": "its depth, and with it the local bonds and strain, which differ from site to site", "about": "These values are gathered from the members' own records, and the series may have further members that aren't given here. A pair of members is compared in the methods that have both. The methods disagree on it if two put it in opposite orders, each by more than any stated margin, and it's otherwise too close to tell if one is within that margin. Signs are counted likewise. A percentage is null where the mean size is within the margin. Agreement between methods doesn't show that they're right.", "quantities": [{"quantity": "the binding energy against the free atoms or radicals, in eV, with the Fermi level at mid-gap in 4H-SiC", "methods_and_checks": ["Plane-wave PAW DFT, with waves that fade out about a cutoff of 510 eV and end at 561, the one k-point (¼, ¼, ¼) and 0.01 eV of Gaussian smearing. The meta-GGA r²SCAN and the screened hybrid HSE06 each relaxed all the atoms, at a fixed lattice. The learned potential PET-MAD proposed the forms. Each defect is in its lowest held charge, and a group such as OH is whole unless a note says otherwise. A layer's band edges are calculated apart, in the same functional on a k-mesh, and lined up by the potential at its inner atoms. They are the bulk material's, and lack a thin layer's confinement, though a monolayer's are those of the lone sheet. A crystal's have r²SCAN's shift from spin–orbit coupling, which nothing else has, and a glass's lie in the tails of its bands. Against 10 measured activation energies of H₂'s reaction with dangling bonds and of the H's loss, with zero-point terms, HSE06 was 0.35 eV off on average (16% of their size). That missed our marks, but beat predicting no change between like cases. The others' mean misses were: HISS 0.36 eV (17%), r²SCAN 0.39 eV (18%). At the Si and Ge of a channel, its barriers counted from H₂ in the gas were on average 0.33 eV too low (21%), and its energies to free an H atom 0.48 eV too high (18%). Some of the measured barriers count from H₂ dissolved in the oxide, which could move that first error by 0.1 eV (6%) either way. Those are all in Si, SiGe, SiC or SiO₂, and no other material's, passivant's or step's energy was checked. r²SCAN's anharmonic X–H stretches were on average 2.6% from 12 measured ones, some of them on free surfaces. That failed our check, as it did no better between like cases than predicting no change. Against 10 measured levels of dangling bonds at Si and SiC under SiO₂, HSE06 was 0.58 eV off on average (28% of the gap). That failed our check, as it did no better between like cases than predicting no change. On Si its +1/0 levels were on average 0.31 eV too low (28%), and its 0/−1 levels 0.13 eV too high (12%). On SiC those of a C adatom over a second-layer C, which may not be the measured centre, were 2.01 eV too high (62%). On the hollow site, which was tried afterwards, its +1/0 level was 0.43 eV too low (13%), and its 0/−1 level 0.92 eV too high (28%). Against 46 measured levels of main-group defects in bulk crystals, placed in the middle of such stacks' channels, HSE06 gave a value for 43, and was 0.13 eV off on average (7% of the gap). That missed our marks, but beat predicting no change between like cases. Against 24 measured levels of transition metals placed likewise, HSE06 was 0.18 eV off on average (13% of the gap). That passed our check. Against 9 measured levels in insulators, which are less surely assigned, HSE06 gave a value for 7, and was 0.54 eV off on average (8% of the insulator's calculated gap), mostly too low. That missed our marks, but beat predicting no change between like cases. Against 36 measured valence offsets at insulators, HSE06 was 0.73 eV off on average (36% of their size), mostly too low. That missed our marks, but beat predicting no change between like cases. HSE06's isotropic hyperfine couplings were a median of 22% from 9 measured ones. That missed our marks, but beat predicting no change between like cases. For SiO₂ on the polar faces of 4H-SiC, the HSE06 barrier for holes from 4H-SiC into amorphous SiO₂, at its (0001) face, is 0.64 eV (23%) under the median of 4 laboratories' measurements, which span 1.1 eV. For SiO₂ on the polar faces of 4H-SiC, the HSE06 barrier for electrons from the valence edge of 4H-SiC into amorphous SiO₂, at its (0001) face, is 0.72 eV (12%) under one laboratory's measurement."], "members": [{"member": "at a depth of 1.4 Å (Si28, which was bonded to four C)", "note": "At mid-gap HSE06 has the charge 0 when bare, and +1 with the passivant. Bare: In HSE06 these atoms have left their sites in the clean stack, by up to 2.2 Å: in charge +2, C14; in charge −2, O271. The energies and levels of such a charge include that rearrangement. With the passivant: In HSE06 these atoms have left their sites in the clean stack, by up to 2.3 Å: in charge +3 and +2, C14. The energies and levels of such a charge include that rearrangement.", "HSE06": 1.76, "HISS": 1.9, "r²SCAN": 1.81}, {"member": "at a depth of 3.8 Å (Si53, which was bonded to four C)", "note": "In HSE06's charge +1 and 0 the passivant isn't bonded to C283, as it is in the rest. A level between the two sorts moves the passivant, which may have a barrier.", "HSE06": 1.88, "HISS": 2.02, "r²SCAN": 2.03}, {"member": "at a depth of 6.4 Å (Si90, which was bonded to four C)", "note": "In HSE06's charge +1 and 0 the passivant isn't bonded to C283, as it is in the rest. A level between the two sorts moves the passivant, which may have a barrier.", "HSE06": 1.58, "HISS": 1.72, "r²SCAN": 1.73}], "agreement": {"margin": 0.05, "all methods": {"on_each_member's_sign": {"agree": 3, "disagree": 0}, "on_each_pair's_order": {"agree": 3, "disagree": 0}}, "HISS against HSE06": {"on_each_member's_sign": {"agree": 3, "disagree": 0}, "on_each_pair's_order": {"agree": 3, "disagree": 0}, "mean_difference": 0.14, "mean_absolute_difference_as_percent_of_the_mean_size": 8.0, "mean_absolute_difference_in_changes_between_members_as_percent_of_their_mean_size": 0.0}, "r²SCAN against HSE06": {"on_each_member's_sign": {"agree": 3, "disagree": 0}, "on_each_pair's_order": {"agree": 3, "disagree": 0}, "mean_difference": 0.117, "mean_absolute_difference_as_percent_of_the_mean_size": 6.7, "mean_absolute_difference_in_changes_between_members_as_percent_of_their_mean_size": 33.3}}}, {"quantity": "the energy that passivation takes up, in eV, with atoms exchanged with their elements and the Fermi level at mid-gap in 4H-SiC", "methods_and_checks": ["Plane-wave PAW DFT, with waves that fade out about a cutoff of 510 eV and end at 561, the one k-point (¼, ¼, ¼) and 0.01 eV of Gaussian smearing. The meta-GGA r²SCAN and the screened hybrid HSE06 each relaxed all the atoms, at a fixed lattice. The learned potential PET-MAD proposed the forms. Each defect is in its lowest held charge, and a group such as OH is whole unless a note says otherwise. A layer's band edges are calculated apart, in the same functional on a k-mesh, and lined up by the potential at its inner atoms. They are the bulk material's, and lack a thin layer's confinement, though a monolayer's are those of the lone sheet. A crystal's have r²SCAN's shift from spin–orbit coupling, which nothing else has, and a glass's lie in the tails of its bands. Against 10 measured activation energies of H₂'s reaction with dangling bonds and of the H's loss, with zero-point terms, HSE06 was 0.35 eV off on average (16% of their size). That missed our marks, but beat predicting no change between like cases. The others' mean misses were: HISS 0.36 eV (17%), r²SCAN 0.39 eV (18%). At the Si and Ge of a channel, its barriers counted from H₂ in the gas were on average 0.33 eV too low (21%), and its energies to free an H atom 0.48 eV too high (18%). Some of the measured barriers count from H₂ dissolved in the oxide, which could move that first error by 0.1 eV (6%) either way. Those are all in Si, SiGe, SiC or SiO₂, and no other material's, passivant's or step's energy was checked. r²SCAN's anharmonic X–H stretches were on average 2.6% from 12 measured ones, some of them on free surfaces. That failed our check, as it did no better between like cases than predicting no change. Against 10 measured levels of dangling bonds at Si and SiC under SiO₂, HSE06 was 0.58 eV off on average (28% of the gap). That failed our check, as it did no better between like cases than predicting no change. On Si its +1/0 levels were on average 0.31 eV too low (28%), and its 0/−1 levels 0.13 eV too high (12%). On SiC those of a C adatom over a second-layer C, which may not be the measured centre, were 2.01 eV too high (62%). On the hollow site, which was tried afterwards, its +1/0 level was 0.43 eV too low (13%), and its 0/−1 level 0.92 eV too high (28%). Against 46 measured levels of main-group defects in bulk crystals, placed in the middle of such stacks' channels, HSE06 gave a value for 43, and was 0.13 eV off on average (7% of the gap). That missed our marks, but beat predicting no change between like cases. Against 24 measured levels of transition metals placed likewise, HSE06 was 0.18 eV off on average (13% of the gap). That passed our check. Against 9 measured levels in insulators, which are less surely assigned, HSE06 gave a value for 7, and was 0.54 eV off on average (8% of the insulator's calculated gap), mostly too low. That missed our marks, but beat predicting no change between like cases. Against 36 measured valence offsets at insulators, HSE06 was 0.73 eV off on average (36% of their size), mostly too low. That missed our marks, but beat predicting no change between like cases. HSE06's isotropic hyperfine couplings were a median of 22% from 9 measured ones. That missed our marks, but beat predicting no change between like cases. For SiO₂ on the polar faces of 4H-SiC, the HSE06 barrier for holes from 4H-SiC into amorphous SiO₂, at its (0001) face, is 0.64 eV (23%) under the median of 4 laboratories' measurements, which span 1.1 eV. For SiO₂ on the polar faces of 4H-SiC, the HSE06 barrier for electrons from the valence edge of 4H-SiC into amorphous SiO₂, at its (0001) face, is 0.72 eV (12%) under one laboratory's measurement."], "members": [{"member": "at a depth of 1.4 Å (Si28, which was bonded to four C)", "note": "At mid-gap HSE06 has the charge 0 when bare, and +1 with the passivant. Bare: In HSE06 these atoms have left their sites in the clean stack, by up to 2.2 Å: in charge +2, C14; in charge −2, O271. The energies and levels of such a charge include that rearrangement. With the passivant: In HSE06 these atoms have left their sites in the clean stack, by up to 2.3 Å: in charge +3 and +2, C14. The energies and levels of such a charge include that rearrangement.", "HSE06": 0.51, "HISS": 0.37, "r²SCAN": 0.52}, {"member": "at a depth of 3.8 Å (Si53, which was bonded to four C)", "note": "In HSE06's charge +1 and 0 the passivant isn't bonded to C283, as it is in the rest. A level between the two sorts moves the passivant, which may have a barrier.", "HSE06": 0.39, "HISS": 0.24, "r²SCAN": 0.31}, {"member": "at a depth of 6.4 Å (Si90, which was bonded to four C)", "note": "In HSE06's charge +1 and 0 the passivant isn't bonded to C283, as it is in the rest. A level between the two sorts moves the passivant, which may have a barrier.", "HSE06": 0.69, "HISS": 0.54, "r²SCAN": 0.6}], "agreement": {"margin": 0.05, "all methods": {"on_each_member's_sign": {"agree": 3, "disagree": 0}, "on_each_pair's_order": {"agree": 3, "disagree": 0}}, "HISS against HSE06": {"on_each_member's_sign": {"agree": 3, "disagree": 0}, "on_each_pair's_order": {"agree": 3, "disagree": 0}, "mean_difference": -0.147, "mean_absolute_difference_as_percent_of_the_mean_size": 27.7, "mean_absolute_difference_in_changes_between_members_as_percent_of_their_mean_size": 3.3}, "r²SCAN against HSE06": {"on_each_member's_sign": {"agree": 3, "disagree": 0}, "on_each_pair's_order": {"agree": 3, "disagree": 0}, "mean_difference": -0.0533, "mean_absolute_difference_as_percent_of_the_mean_size": 11.3, "mean_absolute_difference_in_changes_between_members_as_percent_of_their_mean_size": 33.3}}}, {"quantity": "the level +1/0 with the passivant, in eV over the valence edge of 4H-SiC", "methods_and_checks": ["Plane-wave PAW DFT, with waves that fade out about a cutoff of 510 eV and end at 561, the one k-point (¼, ¼, ¼) and 0.01 eV of Gaussian smearing. The meta-GGA r²SCAN and the screened hybrid HSE06 each relaxed all the atoms, at a fixed lattice. The learned potential PET-MAD proposed the forms. Each defect is in its lowest held charge, and a group such as OH is whole unless a note says otherwise. A layer's band edges are calculated apart, in the same functional on a k-mesh, and lined up by the potential at its inner atoms. They are the bulk material's, and lack a thin layer's confinement, though a monolayer's are those of the lone sheet. A crystal's have r²SCAN's shift from spin–orbit coupling, which nothing else has, and a glass's lie in the tails of its bands. Against 10 measured activation energies of H₂'s reaction with dangling bonds and of the H's loss, with zero-point terms, HSE06 was 0.35 eV off on average (16% of their size). That missed our marks, but beat predicting no change between like cases. The others' mean misses were: HISS 0.36 eV (17%), r²SCAN 0.39 eV (18%). At the Si and Ge of a channel, its barriers counted from H₂ in the gas were on average 0.33 eV too low (21%), and its energies to free an H atom 0.48 eV too high (18%). Some of the measured barriers count from H₂ dissolved in the oxide, which could move that first error by 0.1 eV (6%) either way. Those are all in Si, SiGe, SiC or SiO₂, and no other material's, passivant's or step's energy was checked. r²SCAN's anharmonic X–H stretches were on average 2.6% from 12 measured ones, some of them on free surfaces. That failed our check, as it did no better between like cases than predicting no change. Against 10 measured levels of dangling bonds at Si and SiC under SiO₂, HSE06 was 0.58 eV off on average (28% of the gap). That failed our check, as it did no better between like cases than predicting no change. On Si its +1/0 levels were on average 0.31 eV too low (28%), and its 0/−1 levels 0.13 eV too high (12%). On SiC those of a C adatom over a second-layer C, which may not be the measured centre, were 2.01 eV too high (62%). On the hollow site, which was tried afterwards, its +1/0 level was 0.43 eV too low (13%), and its 0/−1 level 0.92 eV too high (28%). Against 46 measured levels of main-group defects in bulk crystals, placed in the middle of such stacks' channels, HSE06 gave a value for 43, and was 0.13 eV off on average (7% of the gap). That missed our marks, but beat predicting no change between like cases. Against 24 measured levels of transition metals placed likewise, HSE06 was 0.18 eV off on average (13% of the gap). That passed our check. Against 9 measured levels in insulators, which are less surely assigned, HSE06 gave a value for 7, and was 0.54 eV off on average (8% of the insulator's calculated gap), mostly too low. That missed our marks, but beat predicting no change between like cases. Against 36 measured valence offsets at insulators, HSE06 was 0.73 eV off on average (36% of their size), mostly too low. That missed our marks, but beat predicting no change between like cases. HSE06's isotropic hyperfine couplings were a median of 22% from 9 measured ones. That missed our marks, but beat predicting no change between like cases. For SiO₂ on the polar faces of 4H-SiC, the HSE06 barrier for holes from 4H-SiC into amorphous SiO₂, at its (0001) face, is 0.64 eV (23%) under the median of 4 laboratories' measurements, which span 1.1 eV. For SiO₂ on the polar faces of 4H-SiC, the HSE06 barrier for electrons from the valence edge of 4H-SiC into amorphous SiO₂, at its (0001) face, is 0.72 eV (12%) under one laboratory's measurement."], "members": [{"member": "at a depth of 1.4 Å (Si28, which was bonded to four C)", "note": "Bare: In HSE06 these atoms have left their sites in the clean stack, by up to 2.2 Å: in charge +2, C14; in charge −2, O271. The energies and levels of such a charge include that rearrangement. With the passivant: In HSE06 these atoms have left their sites in the clean stack, by up to 2.3 Å: in charge +3 and +2, C14. The energies and levels of such a charge include that rearrangement.", "HSE06": 1.6, "HISS": 1.78, "TASK": 1.39, "r²SCAN": 1.23}, {"member": "at a depth of 3.8 Å (Si53, which was bonded to four C)", "note": "In HSE06's charge +1 and 0 the passivant isn't bonded to C283, as it is in the rest. A level between the two sorts moves the passivant, which may have a barrier.", "HSE06": 1.43, "HISS": 1.61, "TASK": 1.2, "r²SCAN": 1.04}, {"member": "at a depth of 6.4 Å (Si90, which was bonded to four C)", "note": "In HSE06's charge +1 and 0 the passivant isn't bonded to C283, as it is in the rest. A level between the two sorts moves the passivant, which may have a barrier.", "HSE06": 1.51, "HISS": 1.71, "TASK": 1.28, "r²SCAN": 1.13}], "agreement": {"margin": 0.05, "HISS against HSE06": {"on_each_member's_sign": {"agree": 3, "disagree": 0}, "on_each_pair's_order": {"agree": 3, "disagree": 0}, "mean_difference": 0.187, "mean_absolute_difference_as_percent_of_the_mean_size": 12.3, "mean_absolute_difference_in_changes_between_members_as_percent_of_their_mean_size": 11.8}, "TASK against HSE06": {"on_each_member's_sign": {"agree": 3, "disagree": 0}, "on_each_pair's_order": {"agree": 3, "disagree": 0}, "mean_difference": -0.223, "mean_absolute_difference_as_percent_of_the_mean_size": 14.8, "mean_absolute_difference_in_changes_between_members_as_percent_of_their_mean_size": 11.8}, "r²SCAN against HSE06": {"on_each_member's_sign": {"agree": 3, "disagree": 0}, "on_each_pair's_order": {"agree": 3, "disagree": 0}, "mean_difference": -0.38, "mean_absolute_difference_as_percent_of_the_mean_size": 25.1, "mean_absolute_difference_in_changes_between_members_as_percent_of_their_mean_size": 11.8}}}, {"quantity": "the level 0/−1 with the passivant, in eV over the valence edge of 4H-SiC", "methods_and_checks": ["Plane-wave PAW DFT, with waves that fade out about a cutoff of 510 eV and end at 561, the one k-point (¼, ¼, ¼) and 0.01 eV of Gaussian smearing. The meta-GGA r²SCAN and the screened hybrid HSE06 each relaxed all the atoms, at a fixed lattice. The learned potential PET-MAD proposed the forms. Each defect is in its lowest held charge, and a group such as OH is whole unless a note says otherwise. A layer's band edges are calculated apart, in the same functional on a k-mesh, and lined up by the potential at its inner atoms. They are the bulk material's, and lack a thin layer's confinement, though a monolayer's are those of the lone sheet. A crystal's have r²SCAN's shift from spin–orbit coupling, which nothing else has, and a glass's lie in the tails of its bands. Against 10 measured activation energies of H₂'s reaction with dangling bonds and of the H's loss, with zero-point terms, HSE06 was 0.35 eV off on average (16% of their size). That missed our marks, but beat predicting no change between like cases. The others' mean misses were: HISS 0.36 eV (17%), r²SCAN 0.39 eV (18%). At the Si and Ge of a channel, its barriers counted from H₂ in the gas were on average 0.33 eV too low (21%), and its energies to free an H atom 0.48 eV too high (18%). Some of the measured barriers count from H₂ dissolved in the oxide, which could move that first error by 0.1 eV (6%) either way. Those are all in Si, SiGe, SiC or SiO₂, and no other material's, passivant's or step's energy was checked. r²SCAN's anharmonic X–H stretches were on average 2.6% from 12 measured ones, some of them on free surfaces. That failed our check, as it did no better between like cases than predicting no change. Against 10 measured levels of dangling bonds at Si and SiC under SiO₂, HSE06 was 0.58 eV off on average (28% of the gap). That failed our check, as it did no better between like cases than predicting no change. On Si its +1/0 levels were on average 0.31 eV too low (28%), and its 0/−1 levels 0.13 eV too high (12%). On SiC those of a C adatom over a second-layer C, which may not be the measured centre, were 2.01 eV too high (62%). On the hollow site, which was tried afterwards, its +1/0 level was 0.43 eV too low (13%), and its 0/−1 level 0.92 eV too high (28%). Against 46 measured levels of main-group defects in bulk crystals, placed in the middle of such stacks' channels, HSE06 gave a value for 43, and was 0.13 eV off on average (7% of the gap). That missed our marks, but beat predicting no change between like cases. Against 24 measured levels of transition metals placed likewise, HSE06 was 0.18 eV off on average (13% of the gap). That passed our check. Against 9 measured levels in insulators, which are less surely assigned, HSE06 gave a value for 7, and was 0.54 eV off on average (8% of the insulator's calculated gap), mostly too low. That missed our marks, but beat predicting no change between like cases. Against 36 measured valence offsets at insulators, HSE06 was 0.73 eV off on average (36% of their size), mostly too low. That missed our marks, but beat predicting no change between like cases. HSE06's isotropic hyperfine couplings were a median of 22% from 9 measured ones. That missed our marks, but beat predicting no change between like cases. For SiO₂ on the polar faces of 4H-SiC, the HSE06 barrier for holes from 4H-SiC into amorphous SiO₂, at its (0001) face, is 0.64 eV (23%) under the median of 4 laboratories' measurements, which span 1.1 eV. For SiO₂ on the polar faces of 4H-SiC, the HSE06 barrier for electrons from the valence edge of 4H-SiC into amorphous SiO₂, at its (0001) face, is 0.72 eV (12%) under one laboratory's measurement."], "members": [{"member": "at a depth of 1.4 Å (Si28, which was bonded to four C)", "note": "Bare: In HSE06 these atoms have left their sites in the clean stack, by up to 2.2 Å: in charge +2, C14; in charge −2, O271. The energies and levels of such a charge include that rearrangement. With the passivant: In HSE06 these atoms have left their sites in the clean stack, by up to 2.3 Å: in charge +3 and +2, C14. The energies and levels of such a charge include that rearrangement.", "HSE06": 2.82, "HISS": 3.33, "TASK": 2.41, "r²SCAN": 2.32}, {"member": "at a depth of 3.8 Å (Si53, which was bonded to four C)", "note": "In HSE06's charge +1 and 0 the passivant isn't bonded to C283, as it is in the rest. A level between the two sorts moves the passivant, which may have a barrier.", "HSE06": 2.7, "HISS": 3.12, "TASK": 2.44, "r²SCAN": 2.32}, {"member": "at a depth of 6.4 Å (Si90, which was bonded to four C)", "note": "In HSE06's charge +1 and 0 the passivant isn't bonded to C283, as it is in the rest. A level between the two sorts moves the passivant, which may have a barrier.", "HSE06": 2.65, "HISS": 3.05, "TASK": 2.41, "r²SCAN": 2.27}], "agreement": {"margin": 0.05, "HISS against HSE06": {"on_each_member's_sign": {"agree": 3, "disagree": 0}, "on_each_pair's_order": {"agree": 2, "disagree": 0, "too_close_to_tell": 1}, "mean_difference": 0.443, "mean_absolute_difference_as_percent_of_the_mean_size": 16.3, "mean_absolute_difference_in_changes_between_members_as_percent_of_their_mean_size": 64.7}, "TASK against HSE06": {"on_each_member's_sign": {"agree": 3, "disagree": 0}, "on_each_pair's_order": {"agree": 0, "disagree": 0, "too_close_to_tell": 3}, "mean_difference": -0.303, "mean_absolute_difference_as_percent_of_the_mean_size": 11.1, "mean_absolute_difference_in_changes_between_members_as_percent_of_their_mean_size": 100.0}, "r²SCAN against HSE06": {"on_each_member's_sign": {"agree": 3, "disagree": 0}, "on_each_pair's_order": {"agree": 0, "disagree": 0, "too_close_to_tell": 3}, "mean_difference": -0.42, "mean_absolute_difference_as_percent_of_the_mean_size": 15.4, "mean_absolute_difference_in_changes_between_members_as_percent_of_their_mean_size": 70.6}}}]}